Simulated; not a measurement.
{"formula": "Hf3Ti2In4", "space_group": "C2/m", "property": "orbital make-up of the electronic states", "method": {"name": "r²SCAN, with Löwdin's projections of the states", "program": "our DFT code", "known_error": "In our tests on 61 crystals, our DFT code and VASP agreed within 0.05 eV on a centre and 1 point on a share nine times in ten, but another choice of orbitals often changes a share by 10 to 60% of itself, and typically moves a centre by 0.1 eV, or by 0.3 for an early metal's d and 0.7 for a metal's p."}, "notes": ["Our DFT code projects the states on free atoms' orbitals, made orthogonal by Löwdin's method, and our own script averages over energy, so counts and shares are approximate.", "A shell's centre is the mean energy of the middle 80% of its filled states, over all its element's atoms, and its marks are the means around their 10% and 90% points. Its count includes its share of the bonds, so a formally empty shell has one too.", "Energies are from the Fermi level, and states are counted down to −17 eV. A shell may have gaps between its marks, so its centre is a mean and needn't be a level. Weight in a distant band can pull a mark far out, and the centre too.", "Densities of states are of both spins, and are converged to about 5%, except beside narrow peaks and in dips. Those at the Fermi level are averaged over about 0.1 eV, so beside a steep edge they take in its tail.", "The rest of the states lies in shells that aren't named, such as most elements' outer s, or in no orbital, as between the atoms. Most metals' empty p shells aren't projected on, so their neighbours' counts and shares take in part of that weight.", "These states are calculated without spin–orbit coupling, which would split Hf 5d and In 5p.", "The remaining notes are on the crystal's structure and ground state.", "r²SCAN can give a metal moments that are too large, or that the real one lacks, and can choose the wrong order."], "structure": {"cell": {"a": 9.846, "b": 4.075, "c": 9.755, "beta": 108.2}, "sites": [["Hf", "2a", 0, 0, 0], ["Hf", "4i", 0.3313, 0, 0.4364], ["Ti", "4i", 0.336, 0, 0.7819], ["In", "4i", 0.0045, 0, 0.3275], ["In", "4i", 0.3328, 0, 0.11]], "relaxed_in": "r²SCAN", "starting_structure": "a calculated one from the Alexandria database"}, "values": {"filled_shells": {"Hf 5d": {"electrons_per_atom": 3.1, "centre_eV": -1.7, "lower_mark_eV": -4.9, "upper_mark_eV": -0.4}, "Ti 3d": {"electrons_per_atom": 2.8, "centre_eV": -1.39, "lower_mark_eV": -3.6, "upper_mark_eV": -0.4}, "In 5s": {"electrons_per_atom": 1.1, "centre_eV": -6.21, "lower_mark_eV": -8.7, "upper_mark_eV": -2.6}, "In 5p": {"electrons_per_atom": 2.4, "centre_eV": -3.0, "lower_mark_eV": -6.8, "upper_mark_eV": -0.8}}, "states_at_the_fermi_level_per_eV_per_atom": 0.5, "mean_states_per_eV_per_atom_in_ranges_from_the_fermi_level": {"−1.5 to 0 eV": 0.84, "−0.3 to 0 eV": 0.5, "0 to 0.3 eV": 0.56, "0 to 1.5 eV": 0.73}, "shares_at_the_fermi_level_percent": {"Hf 5d": 49, "Ti 3d": 30, "In 5p": 15, "In 5s": 2, "the rest": 5}, "states_at_the_fermi_level_per_eV_per_atom_of_its_element": {"Hf 5d": 0.73, "Ti 3d": 0.67, "In 5s": 0.018, "In 5p": 0.17}}, "ground_state": {"method": "r²SCAN", "program": "our DFT code", "energy_above_hull_meV_per_atom": 37, "magnetic_order": "antiferromagnetic"}, "notes_on_the_results": {"notes": ["Within 1.5 eV of the Fermi level the density of states, per eV and atom and averaged over about 0.1 eV, is highest (1.16) at −1.25 eV. It stays above half of that from −2.18 to −0.28 eV, which reaches beyond those 1.5 eV. Within 1.5 eV of the Fermi level it is lowest (0.49) at −0.05 eV."]}, "run_times": {"this_property": ["Our DFT code, r²SCAN single point with density of states (18 atoms, 140 k-points, 882-point k-mesh for the density of states, spin-polarised): 12 min on 16 vCPUs (Intel Xeon)."]}}